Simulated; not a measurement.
{"formula": "Rb3AgCd2F9", "space_group": "P-3m1", "property": "relaxed structure and formation energy", "method": {"name": "r²SCAN", "program": "dft", "known_error": "On oxides and halides in our tests, it missed measured formation enthalpies by 0.07 eV per atom and volumes by 1% on average. Its competing phases and elements may have used any of our builds. Put on one zero, their energies agreed within 0.13 meV per atom in nine of ten, but about one magnetic run in fifty ended in another state."}, "notes": ["A learned potential took the relaxation's first steps, and DFT finished it. No distortion of lower symmetry was looked for, except any that an order of spins or orbitals brings, so the crystal may be unstable against one.", "The hull is built from a list of measured and predicted phases of these elements, in the same method. Most of those were relaxed by a learned potential and then loosely by DFT, which in a few left the potential's cell as it was.", "In our tests the cohesive energies of 22 transition metals missed by 0.4 eV per atom on average, and a compound carries its elements' errors in proportion.", "The states at the Fermi level are averaged over about 0.1 eV.", "A label such as Rb1 counts that element's sites, in the structure's order.", "The formation energy is relative to bcc Rb, fcc Ag, hcp Cd and F₂ molecules.", "Our list of phases has no other structure of this formula, so none was compared.", "Without a U, r²SCAN can turn an insulating oxide or halide with moments into a metal.", "r²SCAN can give a metal moments that are too large, or that the real one lacks, and can choose the wrong order."], "caution": "Some of these results are doubtful; see the notes after them.", "values": {"formation_energy_eV_per_atom": -2.47, "energy_above_hull_meV_per_atom": 27, "cohesive_energy_eV_per_atom": 3.48, "band_gap_eV": 0.0, "states_at_fermi_level_per_eV_per_atom": 0.18, "unenhanced_sommerfeld_coefficient_mJ_per_K2_per_mol_of_atoms": 0.43, "density_g_per_cm3": 4.93, "volume_Å3_per_atom": 17.06, "magnetic_order": "ferromagnetic", "kind_of_order_is_decided_in_this_method": false, "net_moment_μB_per_formula_unit": 1.0, "dimensions_of_bonding": 3, "is_polar": false, "nearest_neighbours_Å": {"Cd–F": 2.2, "Ag–F": 2.21, "Rb–F": 3.07}, "neighbours": {"Rb1": "12 F (6 at 3.11 and 6 at 3.12 Å) [RbF₁₂ cuboctahedron]", "Rb2": "12 F (3 at 3.07, 6 at 3.11 and 3 at 3.15 Å) [RbF₁₂ cuboctahedron]", "Ag": "6 F at 2.21 Å [AgF₆ octahedron]", "Cd": "6 F at 2.20 Å [CdF₆ octahedron]", "F1": "2 Cd at 2.20 Å (180° apart) and 4 Rb (2 at 3.11 and 2 at 3.15 Å)", "F2": "1 Cd at 2.20 Å, 1 Ag at 2.21 Å (Cd–F–Ag 180°) and 4 Rb (1 at 3.07, 2 at 3.11 and 1 at 3.12 Å)"}, "shortest_distances_of_other_pairs_Å": {"Rb–Cd": 3.78, "Rb–Ag": 3.8}, "lowest_mixture_of_other_formulas": [{"formula": "RbCdF3", "space_group": "Pm-3m", "share_of_atoms": 0.667, "formation_energy_eV_per_atom": -2.712, "structure_is_from": "the Materials Project"}, {"formula": "RbAgF3", "space_group": "I4/mcm", "share_of_atoms": 0.333, "formation_energy_eV_per_atom": -2.067, "structure_is_from": "the Materials Project"}], "energy_above_that_mixture_meV_per_atom": 27}, "structure": {"cell": {"a": 6.222, "c": 7.631}, "sites": [["Rb", "1a", 0, 0, 0], ["Rb", "2d", "1/3", "2/3", 0.3388], ["Ag", "1b", 0, 0, 0.5], ["Cd", "2d", "1/3", "2/3", 0.8337], ["F", "3e", 0.5, 0, 0], ["F", "6i", 0.1676, 0.8324, 0.6663]], "relaxed_in": "r²SCAN", "before_relaxation": {"source": "a calculated one from the Alexandria database", "space_group": "P-3m1", "cell": {"a": 6.341, "c": 7.78}, "sites": [["Rb", "1a", 0, 0, 0], ["Rb", "2d", "1/3", "2/3", 0.3394], ["Ag", "1b", 0, 0, 0.5], ["Cd", "2d", "1/3", "2/3", 0.8339], ["F", "3e", 0.5, 0, 0], ["F", "6i", 0.1678, 0.8322, 0.6662]]}}, "notes_on_the_results": {"notes": ["Through its 6 F, Ag shares corners with 6 Cd. Through its 6 F, Cd shares corners with 3 Ag and 3 Cd (Cd–F–Cd 180°). That count leaves out Rb.", "The magnetic order is undecided, since the lowest states are too close to rank with confidence.", "The Ag ions lie on a symmetry axis and, by a rough count from the net moment, may have their d level partly filled. Uniform strains that split it led to no clearly lower state, but no run started from a Jahn–Teller distortion that alternates from ion to ion. So r²SCAN could have missed a gap that needs such a distortion, or an order of the orbitals or charges.", "Its Fermi level lies about 0.2 eV below a gap of about 2.8 eV, with 1 hole between them for every 15 atoms."]}, "run_times": {"relaxation_and_ground_state": ["The learned potential PET-MAD, first guess at the structure, which DFT may not use (15 atoms): 15 s on 4 vCPUs (AMD EPYC).", "r²SCAN single point, 5 runs (15 atoms): from 7 s (36 k-points, spin-polarised) to 19 s (144 k-points, spin-polarised, light settings) on 4 vCPUs (Intel Xeon), summing to 67 s.", "r²SCAN single point, 10 runs (spin-polarised): from 6 s (15 atoms, 100 k-points, light settings) to 49 s (30 atoms, 243 k-points) on 16 vCPUs, summing to 3.7 min.", "r²SCAN relaxation (15 atoms, 144 k-points, spin-polarised, 4 steps): 21 s on 16 vCPUs (Intel Xeon).", "r²SCAN single point with band energies, 2 runs (15 atoms, 486 k-points, spin-polarised): 19 s (bands at 18 k-points) and 40 s (bands at 117 k-points) on 16 vCPUs.", "Together these used 87 vCPU-minutes."]}}